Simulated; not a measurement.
{"formula": "Sr2La3CuFe4O15", "space_group": "R-3m", "property": "orbital make-up of the electronic states", "method": {"name": "r²SCAN+U (U = 3 eV on Cu and 2.5 eV on Fe), with Löwdin's projections of the states", "program": "our DFT code", "known_error": "In our tests on eleven compounds of Cr to Ni, VASP's U, which acts on other orbitals than our DFT code's, gave the d states 1 to 9 points more of the valence edge, in one made the lowest empty state another band's, and moved the d states' centre up by up to 0.4 eV and the anion's p down by up to 0.6 in the five where those were compared, while another choice of orbitals often changes a share by 10 to 60% of itself."}, "notes": ["Our DFT code projects the states on free atoms' orbitals, made orthogonal by Löwdin's method, and our own script averages over energy, so counts and shares are approximate.", "A shell's centre is the mean energy of the middle 80% of its filled states, over all its element's atoms, and its marks are the means around their 10% and 90% points. Its count includes its share of the bonds, so a formally empty shell has one too.", "What a shell has below the lowest energy that is counted, as in the 2s bands of N, O and F, is left out, so its count can be short.", "Energies are from the Fermi level, and states are counted down to −12 eV. A shell may have gaps between its marks, so its centre is a mean and needn't be a level. Weight in a distant band can pull a mark far out, and the centre too.", "The U lowers the filled states of the shell that it acts on and raises the empty ones, so these figures depend on its size.", "Densities of states are of both spins, and are converged to about 5%, except beside narrow peaks and in dips. Those at the Fermi level are averaged over about 0.1 eV, so beside a steep edge they take in its tail.", "The rest of the states lies in shells that aren't named, such as most elements' outer s, or in no orbital, as between the atoms. Most metals' empty p shells aren't projected on, so their neighbours' counts and shares take in part of that weight.", "The empty d shell of Sr is projected on for the shares, and not for the counts.", "The d shells of Sr and La are wide enough to take in part of the neighbours' states, so their weight in the filled states and at the Fermi level can be too high.", "The f shell of La is empty in the free atom, so its count is mixed in from other states, and its weight in the filled states and at the Fermi level depends much on the projection.", "The remaining notes are on the crystal's structure and ground state.", "r²SCAN+U can choose the wrong magnetic order, or give one to a crystal that really has none."], "caution": "The crystal's structure or ground state is in some doubt; see the notes after the results.", "values": {"filled_shells": {"La 5d": {"electrons_per_atom": 1.1, "centre_eV": -3.53, "lower_mark_eV": -6.0, "upper_mark_eV": -2.0}, "La 4f": {"electrons_per_atom": 0.2, "centre_eV": -2.61, "lower_mark_eV": -5.2, "upper_mark_eV": -1.5}, "Cu 3d": {"electrons_per_atom": 9.0, "centre_eV": -4.71, "lower_mark_eV": -6.6, "upper_mark_eV": -2.0}, "Fe 3d": {"electrons_per_atom": 5.6, "centre_eV": -6.36, "lower_mark_eV": -7.8, "upper_mark_eV": -2.6}, "O 2p": {"electrons_per_atom": 5.0, "centre_eV": -3.2, "lower_mark_eV": -6.1, "upper_mark_eV": -1.4}}, "states_at_the_fermi_level_per_eV_per_atom": 0.087, "mean_states_per_eV_per_atom_in_ranges_from_the_fermi_level": {"−1.5 to 0 eV": 0.27, "−0.3 to 0 eV": 0.089, "0 to 0.3 eV": 0.094, "0 to 1.5 eV": 0.12}, "shares_at_the_fermi_level_percent": {"O 2p": 68, "Fe 3d": 22, "Cu 3d": 6, "the rest": 5}, "states_at_the_fermi_level_per_eV_per_atom_of_its_element": {"Sr 4d": 0.001, "La 5d": 0.001, "La 4f": 0.002, "Cu 3d": 0.12, "Fe 3d": 0.12, "O 2p": 0.098}}, "structure": {"cell": {"a": 5.486, "c": 33.545}, "sites": [["Sr", "6c", 0, 0, 0.4011], ["La", "3a", 0, 0, 0], ["La", "6c", 0, 0, 0.1986], ["Cu", "3b", 0, 0, 0.5], ["Fe", "6c", 0, 0, 0.1002], ["Fe", "6c", 0, 0, 0.2999], ["O", "9e", 0.5, 0, 0], ["O", "18h", 0.162, 0.838, 0.1341], ["O", "18h", 0.1668, 0.8332, 0.9341]], "relaxed_in": "r²SCAN+U (U = 3 eV on Cu and 2.5 eV on Fe)", "starting_structure": "a calculated one from the Materials Project"}, "ground_state": {"method": "r²SCAN+U", "program": "our DFT code", "energy_above_hull_meV_per_atom": 17, "magnetic_order": "ferrimagnetic"}, "notes_on_the_results": {"notes": ["Within 1.5 eV of the Fermi level the density of states, per eV and atom and averaged over about 0.1 eV, is highest (0.71) at −1.35 eV. Within 1.5 eV of the Fermi level it is lowest (0.045) at +0.35 eV.", "The remaining notes are on the crystal's structure and ground state.", "The Fe ions lie on a symmetry axis and, by a rough count from the net moment, may have their d level partly filled, and no run started from a Jahn–Teller distortion that alternates from ion to ion. So r²SCAN+U could have missed a gap that needs such a distortion, or an order of the orbitals or charges.", "The electrons with a U may settle in several states, and this is the lowest that a search found in this cell.", "The crystal comes out as a metal with its U, which suits insulators: a U favours moments, and an order of charges or orbitals that would open a gap can be missed."]}, "run_times": {"this_property": ["Our DFT code, r²SCAN+U single point with density of states, 2 runs (25 atoms, 8×8×8 k-mesh, 14×14×14 k-mesh for the density of states, spin-polarised): 3.5 to 3.6 min each on 16 vCPUs (AMD EPYC).", "Of these, the runs added for the analysis of the shells (methods run: r²SCAN+U) used 55 vCPU-minutes.", "Of these, the runs added for the analysis of the Fermi level (methods run: r²SCAN+U) used 58 vCPU-minutes.", "A calculation may also rest on runs that weren't added for it."]}}